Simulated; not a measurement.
{"kind": "the pinning of a ferroelectric domain wall by a point defect", "material": "AlN", "phase": "wurtzite (P6₃mc), whose non-polar parent has flat hexagonal layers. That phase is assumed, and needn't be the stable one, nor switch in practice", "condition": "a bulk crystal strained across its polar axis, by +4% in both directions, with c relaxed, as in a film", "wall": "180° wall on (21-30), an IDB* with a kink every 2½ cells, whose step moves those kinks", "defect": "Hf in place of Al, with a charge of +1", "site": "at (0.333, 0.667, 0) of the non-polar parent's cell", "method": "Plane-wave PAW DFT at 0 K, with no applied field and no zero-point energy, in our DFT code, whose builds are named with the runs below. The main method is r²SCAN+rVV10, on whose forces the structures were relaxed. The periodic cell has 216 sites and two walls, and is 29 Å long. Its vectors are held at the clean cell's, midway through a step. The defect repeats every 8.5 Å along the wall, one to 83 Å², and every energy is for that area. A uniform background balances its charge, with no correction. Its images make a charged sheet, whose field can attract a wall that is more polarisable than a domain. One wall was put at 8 places, 1.1 Å apart. At each, the defect began on its own site, wherever the switching had carried that, and its diffusion wasn't searched. Deep in a domain the defect lies 8.8 Å or more from either wall. Each time DFT relaxed it, the learned potential PET-MAD then relaxed 11 shaken copies, and DFT tried the lowest other forms that it found, and those from the wall's other places, if any. A wall's stated distance leaves out any slide or lean of under a fifth of a step. At its lowest place, the host's moves and any empty site count from a clean cell whose wall lies only about there, which can shift them by 0.1 Å or more. A climbing elastic band joins each place to the next. It began on the clean wall's path, and on another too where PET-MAD found a lower one from other orders of the moving rows. The values in r²SCAN, PBEsol, LDA and HSE06 are single points on the main method's structures, stretched to each one's own lattice, which tend to agree better than separate relaxations would. Our DFT code's energies are on a shifted 2×2×1 k-mesh, at a cutoff of 540 eV (510 in HSE06). Its search for lower electronic states was on for each of those points, which were closed shells, without spin.", "numerical_checks": "For 55 cases in AlN, GaN and ZnO, a cell of 1.5 or 2 times the area, with longer columns, changed 54 bindings by 0.012 eV on average (7% of their mean size, and 0.15 eV at most, though some under 0.04 eV rose by half or more), and one by 0.22 eV, or 46% (GaN's N vacancy with a charge of +3, which took another form in the wider cell). But the barrier through the defect, less the clean wall's, fell in 46 of the 47 that have one, on average by about 100% of its mean size, and in nine enough to change its sign. For three defects in PbTiO₃, at 2.25 times the area, those two changes were 27% and 87%. For six at HfO₂'s Pbca wall, at twice the area, they were 7% and 104%, and for a charged vacancy the second changed sign. At another of HfO₂'s (010) walls three bindings fell by 8 to 38%, most for a charged vacancy that had held the wall partway through a step. So barriers, and such bindings, hold only for the cell that is named. Other walls of fluorites, and the niobates, hadn't been compared so. In 16 cases VASP's bindings on the same structures differed by 4% on average. Three times as many shaken copies changed none of 15 defects in AlN, HfO₂ and PbTiO₃ by over 1 meV, but shakes can miss a lower form altogether. Only fluorites can have had such starts, and the method says if they did. ", "series": ["The 180° wall on (21-30), an IDB* with a kink every 2½ cells, whose step moves those kinks, in AlN, a bulk crystal strained across its polar axis, by +4% in both directions, with c relaxed, as in a film, with a defect at (0.333, 0.667, 0) of the non-polar parent's cell, in a supercell of 216 sites, changing the defect", "The 180° wall on (21-30), an IDB* with a kink every 2½ cells, whose step moves those kinks, in AlN, with Hf in place of Al, with a charge of +1, at (0.333, 0.667, 0) of the non-polar parent's cell, changing the biaxial strain"], "lab_check": "No measured barrier or binding energy was found, nor any directly measured wall energy, so those are unchecked. The main method met five of six marks on walls' structure and gap, which were set beforehand. At GaN's (10-10) wall one domain's Ga layers lie 7.5 pm along c from the other's N layers, against a measured 8 ± 1 (7% less), and the wall expands by 4.7 pm, against 0 ± 4, which is the miss (1.7% of the planes' spacing; Labat et al., doi:10.1021/acsnano.5b03857). That plane is lower than (11-20), as is seen. The gap there is unchanged within 0.4%, where luminescence suggests a fall of 0.55% (arXiv:1607.04036). That met its mark only barely, so small changes of a gap shouldn't be trusted. In GaN with 31% Sc, the steps between facing columns are 2% larger for the metals, and 15% smaller for N, than those imaged in a film that its authors modelled at that share (arXiv:2312.08645).", "frame": "The wall lies in the xy plane, with the domain A above it and B below, and a step moves it upwards, so that B grows. From the non-polar parent, A's cations are shifted against its anions towards +x, and B's towards −x, and at a 90° wall both towards +z as well. A row is a line of atoms along x.", "meanings": "The binding energy is how far the lowest of the wall's places lies below the defect deep in the domain that it prefers. It's about zero or negative for a defect that repels the wall. The highest climb is the largest rise from any place to a later one as the wall passes, where steps beyond those calculated are taken to have the clean barrier.", "binding_energy_eV": {"r²SCAN+rVV10": 0.133, "r²SCAN": 0.126, "PBEsol": 0.14, "LDA": 0.147, "HSE06": 0.142}, "energy_deep_in_B_less_that_deep_in_A_eV": {"r²SCAN+rVV10": 0.0, "r²SCAN": 0.0, "PBEsol": 0.0, "LDA": 0.0, "HSE06": 0.0}, "clean_wall's_barrier_eV": {"r²SCAN+rVV10": 0.665, "r²SCAN": 0.678, "PBEsol": 0.581, "LDA": 0.598, "HSE06": 0.654}, "barrier_of_the_step_through_the_defect_upwards_and_downwards_eV": {"r²SCAN+rVV10": [0.443, 0.447], "r²SCAN": [0.456, 0.461], "PBEsol": [0.379, 0.383], "LDA": [0.388, 0.393], "HSE06": [0.431, 0.436]}, "highest_climb_to_pass_the_defect_upwards_and_downwards_eV": {"r²SCAN+rVV10": [0.806, 0.814], "r²SCAN": [0.812, 0.819], "PBEsol": [0.721, 0.734], "LDA": [0.745, 0.759], "HSE06": [0.8, 0.811]}, "agreement": "The methods agree on the sign of the defect's binding energy to the wall, and span 14% of the largest value. The methods agree on the sign of the barrier of the step through the defect, as the mean of its two directions, less the clean wall's, and span 10% of the largest value. The methods agree on the sign of the highest climb to pass the defect, in the harder direction, less the clean wall's barrier, and span 12% of the largest value.", "as_the_wall_passes": {"states": ["defect deep in A", "wall 3.5 Å below the defect", "top of band 1", "wall 2.5 Å below the defect", "top of band 2", "wall 1.4 Å below the defect", "top of band 3", "wall 0.4 Å below the defect", "top of band 4", "wall 0.7 Å above the defect", "top of band 5", "wall 1.8 Å above the defect", "top of band 6", "wall 2.8 Å above the defect", "top of band 7", "wall 3.9 Å above the defect", "defect deep in B"], "energies_eV": {"r²SCAN+rVV10": [0.0, 0.002, 0.681, -0.002, 0.567, -0.115, 0.555, -0.128, 0.314, -0.133, 0.546, -0.026, 0.673, -0.008, 0.659, -0.004, 0.0], "r²SCAN": [0.0, 0.002, 0.693, -0.002, 0.585, -0.11, 0.574, -0.121, 0.335, -0.126, 0.566, -0.024, 0.686, -0.007, 0.671, -0.004, 0.0], "PBEsol": [0.0, 0.004, 0.593, -0.009, 0.475, -0.117, 0.465, -0.136, 0.243, -0.14, 0.45, -0.035, 0.577, -0.014, 0.572, -0.003, 0.0], "LDA": [0.0, 0.003, 0.612, -0.008, 0.486, -0.124, 0.476, -0.142, 0.246, -0.147, 0.46, -0.034, 0.596, -0.013, 0.59, -0.003, 0.0], "HSE06": [0.0, 0.003, 0.668, -0.005, 0.548, -0.123, 0.536, -0.138, 0.293, -0.143, 0.527, -0.029, 0.658, -0.011, 0.646, -0.003, 0.0]}}, "in_r²SCAN+rVV10": {"clean_wall_energy_mJ_per_m2": 236, "single_domain": {"lattice_Å": {"a": 3.228, "c": 4.846}, "tensile_stress_GPa": {"a": 16.4, "c": 0.0}, "change_of_polarisation_as_the_wall_passes_by_Berry_phases_µC_per_cm2": 232.2}, "deep_in_A": {"Hf in place of Al": {"distances_to_the_nearest_counter_ions_Å": [2.06, 2.06, 2.06, 2.07, 2.68], "Bader_charge": 2.37}, "furthest_move_of_a_host_atom": "N, by 0.16 Å"}, "deep_in_B": {"Hf in place of Al": {"distances_to_the_nearest_counter_ions_Å": [2.06, 2.06, 2.06, 2.07, 2.68], "Bader_charge": 2.37}, "furthest_move_of_a_host_atom": "N, by 0.16 Å"}, "at_the_lowest_of_the_wall's_places": {"Hf in place of Al": {"distances_to_the_nearest_counter_ions_Å": [2.04, 2.06, 2.07, 2.12, 2.55], "Bader_charge": 2.38}, "furthest_move_of_a_host_atom": "N, by 0.17 Å"}}, "from_the_last_filled_level_to_the_first_empty_one_on_the_k-mesh_deep_in_A_deep_in_B_and_at_the_lowest_place_eV": {"about": "The charged sheet bends the bands across this cell, which can narrow these by 1 eV or more, and in a squat cell its images can widen them. So they're neither the crystal's gap nor a lone defect's level.", "r²SCAN+rVV10": [4.11, 4.11, 3.84], "HSE06": [4.97, 4.97, 4.7], "with_the_walls_and_no_defect": {"r²SCAN+rVV10": 4.87, "HSE06": 5.62}}, "structure_in_r²SCAN+rVV10": {"about": "The atoms within 3.9 Å of the defect at the lowest of the wall's places, in Å from it.", "atoms": ["Hf 0.000 0.000 0.000", "N 0.321 1.984 0.374", "N 0.329 -0.664 -1.924", "N -0.117 -1.328 1.578", "N -2.119 -0.002 -0.008", "N 2.554 -0.003 -0.007", "Al -2.068 -1.278 1.507", "Al 2.244 -0.640 -1.862", "Al 2.279 1.904 0.362", "Al -2.665 1.823 0.337", "Al -2.670 -0.621 -1.782", "Al -0.238 3.104 -1.079", "Al -0.238 -2.481 -2.181", "Al -0.237 0.613 -3.256", "Al 0.381 -3.114 1.147", "Al 0.407 2.473 2.242", "Al 0.399 -0.634 3.300", "Al 2.788 -1.278 1.509", "N 0.276 -3.633 -0.731", "N 0.286 2.429 -2.820", "N -0.126 1.202 3.567", "N -2.138 3.042 -1.058", "N -2.140 0.597 -3.180", "N -2.140 -2.443 -2.127"]}, "run_times": ["r²SCAN+rVV10 relaxation of the unit cell in our DFT code, with starts or steps proposed by the learned potential PET-MAD, and its Berry phases, 2 runs (4 atoms): 26 to 50 s each on 8 vCPUs (AMD EPYC).", "r²SCAN+rVV10 relaxations and elastic bands of a clean wall in our DFT code, with starts or steps proposed by the learned potential PET-MAD (108 atoms): 762 s on 8 vCPUs (AMD EPYC).", "r²SCAN+rVV10 single points in our DFT code, with a search for lower electronic states (108 atoms): 97 s on 8 vCPUs (AMD EPYC).", "r²SCAN+rVV10 relaxations and elastic bands of the clean wall in the defect's cell, in our DFT code, with starts or steps proposed by the learned potential PET-MAD (216 atoms): 2,131 s on 16 vCPUs (AMD EPYC).", "r²SCAN+rVV10 relaxations of the defect with the wall at one place, in our DFT code, with starts or steps proposed by the learned potential PET-MAD, 10 runs (216 atoms): 150 to 596 s each on 16 vCPUs (AMD EPYC, Intel Xeon).", "r²SCAN+rVV10 relaxations in our DFT code, where the defect's forms at the wall's places differed, from each other's: 14 s on 16 vCPUs (Intel Xeon).", "r²SCAN+rVV10 elastic bands of one step of the wall, in our DFT code, with starts or steps proposed by the learned potential PET-MAD, 7 runs (216 atoms): 575 to 2,594 s each on 16 vCPUs (AMD EPYC, AMD EPYC 9755, Intel Xeon).", "r²SCAN+rVV10 single points in our DFT code, with a search for lower electronic states, 2 runs (216 atoms): 390 to 2,510 s each on 16 vCPUs (AMD EPYC, AMD EPYC 9755).", "r²SCAN relaxation of the unit cell in our DFT code, with starts or steps proposed by the learned potential PET-MAD, and its Berry phases, 2 runs (4 atoms): 22 to 28 s each on 8 vCPUs (AMD EPYC).", "r²SCAN single points in our DFT code, with a search for lower electronic states, 2 runs (216 atoms): 291 to 1,738 s each on 16 vCPUs (AMD EPYC, Intel Xeon 6975P-C).", "PBEsol relaxation of the unit cell in our DFT code, with starts or steps proposed by the learned potential PET-MAD, and its Berry phases, 2 runs (4 atoms): 20 to 32 s each on 8 vCPUs (AMD EPYC).", "PBEsol single points in our DFT code, with a search for lower electronic states, 2 runs (216 atoms): 179 to 627 s each on 16 vCPUs (AMD EPYC, AMD EPYC 9755).", "LDA relaxation of the unit cell in our DFT code, with starts or steps proposed by the learned potential PET-MAD, and its Berry phases, 2 runs (4 atoms): 17 to 19 s each on 8 vCPUs (AMD EPYC).", "LDA single points in our DFT code, with a search for lower electronic states, 2 runs (216 atoms): 158 to 661 s each on 16 vCPUs (AMD EPYC, Intel Xeon).", "HSE06 relaxation of the unit cell in our DFT code, with starts or steps proposed by the learned potential PET-MAD, 2 runs (4 atoms): 19 to 23 s each on 8 vCPUs (AMD EPYC).", "HSE06 single points in our DFT code, with a search for lower electronic states (216 atoms): 3,358 s on 16 vCPUs (AMD EPYC).", "HSE06 single points in our DFT code, with a search for lower electronic states (216 atoms): 202 s on one H100."]}